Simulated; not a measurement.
{"formula": "K2Na3InCl6", "space_group": "C2/m", "property": "refractive index and optical absorption", "method": {"name": "r²SCAN+rVV10 by independent particles, moved to HSE06's gap, without excitons, local fields, phonons or spin–orbit coupling", "program": "dft", "known_error": "In our tests on 54 crystals with direct gaps over 1.2 eV, it missed the refractive index measured below the gap by 3% on average, while Abbe numbers were about a quarter too high, and absorption near the edge was often only half the measured."}, "notes": ["The onsets share the error of HSE06's gap. In our tests on 31 oxides and halides of Zn, Cd, Ga, In, Ge, Sn or Sb, HSE06's gap was nearly always narrower than the measured one, by 0.55 eV on average.", "Coordinates of k are in the reciprocal axes of the conventional cell.", "The remaining notes are on the crystal's structure and ground state.", "The gap of a halide in r²SCAN+rVV10 is typically 25 to 35% too narrow, by our tests."], "values": {"refractive_index_at_long_wavelengths": 1.72, "electronic_permittivity": 2.97, "refractive_index_at_589_nm": 1.77, "birefringence_at_long_wavelengths": 0.011, "birefringence_at_589_nm": 0.008, "abbe_number": 22, "onset_of_direct_absorption_at_1_per_μm_eV": 4.01, "onset_above_band_gap_eV": 0.24, "onset_of_direct_absorption_at_10_per_μm_eV": 4.23, "direct_absorption_at_589_nm_per_μm": 0, "efficiency_of_an_ideal_solar_cell_0.5_μm_thick_by_direct_absorption_percent": 0.0}, "structure": {"cell": {"a": 18.406, "b": 4.124, "c": 8.493, "beta": 105.6}, "sites": [["K", "4i", 0.3351, 0, 0.1723], ["Na", "2a", 0, 0, 0], ["Na", "4i", 0.3333, 0, 0.671], ["In", "2c", 0, 0, 0.5], ["Cl", "4i", 0.1613, 0, 0.0953], ["Cl", "4i", 0.1743, 0, 0.5637], ["Cl", "4i", 0.4918, 0, 0.7724]], "relaxed_in": "r²SCAN+rVV10", "starting_structure": "a calculated one from the Alexandria database"}, "ground_state": {"method": "r²SCAN+rVV10", "program": "dft", "energy_above_hull_meV_per_atom": 44, "magnetic_order": "none"}, "notes_on_the_results": {"notes": ["Every transition is moved up by 0.56 eV, which makes the least direct gap 4.01 eV, as in HSE06. The band gap in HSE06 is 3.78 eV, and without phonons nothing is absorbed between the two.", "The transition across r²SCAN+rVV10's least direct gap, at the zone-boundary point k = (0.5, 0.5, 0), is allowed: its Kane energy 2|p|²/m is 1.11 eV, as a mean over polarisations.", "Some polarisation reaches 1 per μm at 4.01 eV, and at 4.34 eV all of them do, a spread of 0.33 eV. The first polarisation lies along b and the last at 27° from a, 90° apart.", "Up to 11 eV, the mean ε₂, smoothed by 0.1 eV, has peaks of 1.9 at 5.1 eV, 1.9 at 6.0 eV, 2.3 at 7.0 eV and 3.4 at 9.2 eV."]}, "run_times": {"this_property": ["HSE06 single point with band energies (12 atoms, 25 k-points, bands at 7 k-points): 11 s on 16 vCPUs (AMD EPYC).", "r²SCAN+rVV10 single point with independent-particle optics (12 atoms, 60 k-points, 30-point k-mesh for the optics, 107 bands, k·p interpolation between the k-points): 72 s on 4 vCPUs (Intel Xeon).", "r²SCAN+rVV10 single point with independent-particle optics (12 atoms, 60 k-points, 1 k-point for the optics, 25 empty bands): 40 s on 4 vCPUs (Intel Xeon).", "Together these used 10 vCPU-minutes."]}}